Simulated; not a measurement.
{"formula": "SrRh2B2N", "space_group": "I4/mmm", "property": "plasma frequency and Fermi velocity", "method": {"name": "r²SCAN", "program": "The DFT code and BoltzTraP2 26.3.1", "known_error": "In our tests on 28 metals, its plasma frequencies missed the measured ones by 13% in the median and were mostly too high, most of all in the magnets Fe and FeSn, at 1.7 and 2.6 times the measured."}, "notes": ["BoltzTraP2 interpolated the bands from 625 irreducible k-points. The sums over the Fermi surface are at 300 K, without spin–orbit coupling. The plasma frequency is Drude's, unscreened. All electrons are taken to have one mean free path λ, which isn't calculated. Correlations that make electrons heavier are left out."], "structure": {"cell": {"a": 3.851, "c": 10.154}, "sites": [["Sr", "2a", 0, 0, 0], ["Rh", "4d", 0, 0.5, 0.25], ["B", "4e", 0, 0, 0.3588], ["N", "2b", 0, 0, 0.5]], "relaxed_in": "r²SCAN", "starting_structure": "a calculated one, made by putting other elements into a structure from the Materials Project or the Crystallography Open Database and relaxing it with the learned potential PET-OMat"}, "values": {"plasma_frequency_eV": 4.68, "rms_fermi_velocity_1e5_m_per_s": 6.53, "resistivity_times_mean_free_path_1e-16_ohm_m2": 16.5, "lowest_plasma_frequency_eV": 2.23, "highest_plasma_frequency_eV": 5.51, "resistivity_times_mean_free_path_along_best_axis_1e-16_ohm_m2": 12.0, "resistivity_times_mean_free_path_along_worst_axis_1e-16_ohm_m2": 67.8}, "ground_state": {"method": "r²SCAN", "program": "dft", "energy_above_hull_meV_per_atom": 0, "magnetic_order": "none"}, "notes_on_the_results": {"notes": ["The plasma frequency is 5.51 eV in the ab plane and 2.23 along c, with a root mean square of 4.68. On their own k-mesh, these sums have 0.25 states per eV and atom at the Fermi level.", "The resistivity times λ is 12.0 × 10⁻¹⁶ Ω m² in the ab plane and 67.8 along c, with a harmonic mean of 16.5."]}, "run_times": {"this_property": ["r²SCAN single point with band energies, 2 runs (6 atoms, 576 k-points): 11 s (bands at 100 k-points) and 11 s (bands at 264 k-points) on 4 vCPUs.", "BoltzTraP2, band interpolation and Boltzmann transport, 3 runs (6 atoms, 4 bands): from 9 s (264 irreducible k-points) to 12 s (625 irreducible k-points) on 4 vCPUs (AMD EPYC), summing to 32 s.", "r²SCAN single point with band energies, 2 runs (6 atoms, 576 k-points, bands at 320 k-points): 14 s each on 4 vCPUs (AMD EPYC).", "r²SCAN single point with band energies (6 atoms, 576 k-points, bands at 625 k-points): 7 s on 16 vCPUs (AMD EPYC).", "Together these used 7.3 vCPU-minutes."]}}